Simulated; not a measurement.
{"reaction": "WOF4(OH2) → WOF4 + H2O", "what": "Loss of OH2 from aquatetrafluorooxotungsten as a neutral molecule, in the gas", "ligands": {"OH2": "aqua"}, "about": "Each species is calculated as one uncharged molecule in vacuum, in its lowest form found, whatever its form in a real solid, liquid or vapour. Molecules are chosen to fill series, and some have never been made.", "series": ["Loss of L from WOF4L as a neutral molecule, in the gas"], "method": {"program": "The DFT code, in Gaussian basis sets, with all electrons and scalar relativity (X2C).", "structures": "Shapes, conformers and spins were searched with the learned potential OrbMol-v2. The lowest few of each spin were then relaxed in PBE0-D3(BJ), which also gave the harmonic vibrations. That used x2c-TZVPPall on C and H, and the energies' basis on other atoms.", "energies": "Single points on those structures, each with a search for lower electronic states, in x2c-TZVPPall (quadruple zeta from K on) with added diffuse functions, and with no counterpoise correction. Open shells are unrestricted, and so is a singlet where that lowers it. Each species has the spin that is lowest in ωB97M-V, which is the main method. ωB97M(2) is a double hybrid.", "CCSD(T)": "On restricted Hartree–Fock orbitals, in x2c-TZVPPall, plus MP2's change on going to x2c-QZVPPall with added diffuse functions. Hf to Hg instead have cc-pwCVTZ-PP and cc-pwCVQZ-PP, with core potentials. The valence is correlated, with any shells just under it, and the rest is frozen. It isn't extrapolated to a complete basis.", "thermal_terms": "An ideal gas at 1 bar, of rigid rotors with PBE0-D3(BJ)'s unscaled harmonic vibrations. The entropy of modes under about 100 cm⁻¹ is damped by Grimme's formula. Only one conformer counts, so entropies and free energies of floppy molecules are rough. All the methods share these terms, and the spin–orbit shift.", "charges_and_bond_orders": "Intrinsic charges and spin populations come from the DFT code's own form of intrinsic atomic orbitals, and bond orders are Wiberg–Mayer indices in similar orbitals.", "spin_orbit_coupling": "Its shift is that of self-consistent two-component PBE0, in a triple-zeta basis with spin–orbit core potentials on heavy atoms. A light degenerate radical has its first-order lowering instead, and a free F, Cl or Br atom has its hydride's shift plus that lowering (an atom's from the DFT code's built-in PBE atom)."}, "check_against_measurements": "On 25 measured binding enthalpies of neutral ligands (mostly CO on transition metals, and amines and ethers on group 13), ωB97M-V is off by a mean of 13 kJ/mol (12%), and misses the marks that were set beforehand. Its changes between like molecules are 52% off, and 23 of the 27 clear ones have the right sign. The other methods' mean errors are PBE0-D3(BJ) 14% (a miss), r²SCAN-D4 17% (a miss), ωB97M(2) 27% (a miss), CCSD(T) 9.9% on 18. CCSD(T)'s leaves out 2 cases with a free Cu atom or opposed spins, withheld by a rule made after this check showed that such values can be far off.", "check_of_the_search": "Of 139 random reactions that were searched again, with 2.5 times the effort and other random starts, 0 of 263 species and 2 of 32 saddles came out over 4 kJ/mol lower. The largest fall in a barrier was 41 kJ/mol (13%). The reaction enthalpies moved by a mean of 0.1 kJ/mol (0.04%). That leaves out 1 whose repeat hadn't ended.", "products_less_reactants": {"enthalpy_at_298_K_kJ_per_mol": {"ωB97M-V": 72.4, "PBE0-D3(BJ)": 65.6, "r²SCAN-D4": 70.9, "ωB97M(2)": 73.4, "CCSD(T)": 73.3}, "agreement": "The 5 values agree on its sign. They span 8 kJ/mol, or 11% of ωB97M-V's.", "its_parts_kJ_per_mol": {"ωB97M-V electronic energy": 79.8, "spin–orbit shift": -0.5, "PBE0-D3(BJ) zero-point energy": -9.1, "heating to 298 K": 2.2}, "PBE0-D3(BJ)_entropy_at_298_K_J_per_mol_K": 126, "ωB97M-V_Gibbs_energy_at_1_bar_kJ_per_mol": {"298 K": 35, "500 K": 10, "700 K": -15}, "D3(BJ)_dispersion's_part_of_PBE0's_value_kJ_per_mol": 6.0}, "the_broken_bond_in_PBE0-D3(BJ)": {"ligand": "OH2", "distances_Å": {"W–O": 2.393}, "bond_order": 0.18, "relaxed_force_constant_N_per_m": 62, "ligand's_intrinsic_charge_e": 0.11, "ligand's_Bader_charge_e": 0.06, "electronic_energy_to_part_the_unrelaxed_fragments_kJ_per_mol": 83, "their_relaxation_afterwards_kJ_per_mol": {"the rest": -10, "the ligand": 0}}, "ceilings_on_the_rate": {"method": "A rough ceiling, as no path was searched: the equilibrium constant, times the rate at which the two products would rejoin if every collision of hard spheres 5 Å across did so, and at most kT/h. A barrier to rejoining, a change of spin or the need to line up makes the real rate lower, perhaps by powers of ten. It's the forward rate alone, in the high-pressure limit, so a small molecule at a reactor's pressure can be far slower, and a surface far faster. The rates aren't checked against measurements, and an error of 10 kJ/mol changes one 8-fold at 300 °C. The methods share their entropies, whose error can be tenfold too, and isn't in the spread.", "200 °C": {"log10_of_the_rate_per_s": {"ωB97M-V": 8.5, "PBE0-D3(BJ)": 9.3, "r²SCAN-D4": 8.7, "ωB97M(2)": 8.4, "CCSD(T)": 8.4}, "spread_across_methods_in_powers_of_ten": 0.9, "in_ωB97M-V": {"set_by": "the products' parting", "ΔH_kJ_per_mol": 70, "log10_of_the_prefactor_of_exp(−ΔH/RT)_per_s": 16.3}}, "300 °C": {"log10_of_the_rate_per_s": {"ωB97M-V": 9.9, "PBE0-D3(BJ)": 10.5, "r²SCAN-D4": 10.0, "ωB97M(2)": 9.8, "CCSD(T)": 9.8}, "spread_across_methods_in_powers_of_ten": 0.7, "in_ωB97M-V": {"set_by": "the products' parting", "ΔH_kJ_per_mol": 69, "log10_of_the_prefactor_of_exp(−ΔH/RT)_per_s": 16.2}}, "400 °C": {"log10_of_the_rate_per_s": {"ωB97M-V": 10.8, "PBE0-D3(BJ)": 11.3, "r²SCAN-D4": 10.9, "ωB97M(2)": 10.7, "CCSD(T)": 10.7}, "spread_across_methods_in_powers_of_ten": 0.6, "in_ωB97M-V": {"set_by": "the products' parting", "ΔH_kJ_per_mol": 67, "log10_of_the_prefactor_of_exp(−ΔH/RT)_per_s": 16.0}}}, "species": [{"species": "WOF4(OH2)", "name": "aquatetrafluorooxotungsten", "formula": "H2F4O2W", "spin": "singlet", "starts_relaxed": {"by the learned potential": 40, "by DFT, until clearly higher": 1}, "in_PBE0-D3(BJ)": {"bonds_to_the_centre": [{"ligand": "O", "count": 1, "distances_Å": {"W–O": 1.67}, "bond_order": 1.96, "relaxed_force_constant_N_per_m": 1021, "ligand's_intrinsic_charge_e": -0.48}, {"ligand": "F", "count": 4, "distances_Å": {"W–F": 1.857}, "bond_order": 0.73, "relaxed_force_constant_N_per_m": 410, "ligand's_intrinsic_charge_e": -0.48}, {"ligand": "OH2", "count": 1, "distances_Å": {"W–O": 2.393}, "bond_order": 0.18, "relaxed_force_constant_N_per_m": 62, "ligand's_intrinsic_charge_e": 0.11}], "angles_degrees": {"F–W–F": [87, 88, 154, 159], "F–W–O": [77, 79, 80, 100, 101, 103], "O–W–O": [179]}, "centre's_charge_e": {"intrinsic": 2.26, "Bader": 3.31}, "dipole_moment_D": 4.15, "highest_filled_level_eV": -10.79, "orbital_gap_eV": 7.49, "zero_point_energy_kJ_per_mol": 99.7, "entropy_at_298_K_J_per_mol_K": 403, "strongest_harmonic_infrared_bands_[cm⁻¹,km/mol]": [[436, 204], [683, 506], [1095, 158], [1626, 104], [3935, 132]], "atoms_Å": "W 0.000 0.000 0.000; O 1.403 0.261 -0.868; F -1.271 -0.232 -1.334; F 0.571 0.143 1.760; F 0.047 -1.837 0.194; F -0.625 1.746 0.160; O -2.018 -0.341 1.240; H -2.034 0.122 2.082; H -2.809 -0.085 0.759"}}, {"species": "WOF4", "name": "tetrafluorooxotungsten", "formula": "F4OW", "spin": "singlet", "starts_relaxed": {"by the learned potential": 16, "by DFT, until clearly higher": 3}, "in_PBE0-D3(BJ)": {"bonds_to_the_centre": [{"ligand": "O", "count": 1, "distances_Å": {"W–O": 1.666}, "bond_order": 1.96, "relaxed_force_constant_N_per_m": 1038, "ligand's_intrinsic_charge_e": -0.49}, {"ligand": "F", "count": 4, "distances_Å": {"W–F": 1.843}, "bond_order": 0.77, "relaxed_force_constant_N_per_m": 486, "ligand's_intrinsic_charge_e": -0.45}], "angles_degrees": {"F–W–F": [86, 149], "F–W–O": [105]}, "centre's_charge_e": {"intrinsic": 2.3, "Bader": 3.28}, "dipole_moment_D": 0.4, "highest_filled_level_eV": -11.69, "orbital_gap_eV": 7.7, "zero_point_energy_kJ_per_mol": 34.0, "entropy_at_298_K_J_per_mol_K": 340, "strongest_harmonic_infrared_bands_[cm⁻¹,km/mol]": [[239, 43], [302, 13], [705, 451], [744, 46], [1106, 109]], "atoms_Å": "W 0.000 0.000 0.000; O -1.034 -1.286 0.222; F -0.773 1.410 0.900; F 1.381 -0.655 -1.030; F -0.579 0.834 -1.538; F 1.187 -0.078 1.408"}}, {"species": "H2O", "name": "water", "formula": "H2O", "smiles": "O", "spin": "singlet"}], "run_times": ["search over shapes, conformers and spins, with the learned potential OrbMol-v2, 3 runs (3 to 9 atoms): 13 to 46 s each on 4 vCPUs (AMD EPYC).", "PBE0-D3(BJ) relaxations and vibrations, in the DFT code, 3 runs (3 to 9 atoms): 7 to 528 s each on 4 vCPUs (AMD EPYC).", "single points in four functionals, with PBE0's charges and bond orders, in the DFT code, 3 runs (3 to 9 atoms): 13 to 144 s each on 4 vCPUs (AMD EPYC).", "PBE0 single points without and with spin–orbit coupling, in the DFT code, 3 runs (3 to 9 atoms): 3 to 17 s each on 4 vCPUs (AMD EPYC).", "CCSD(T) in a triple-zeta basis, and MP2 in a quadruple-zeta one, in the DFT code, 2 runs (6 to 9 atoms): 30 to 172 s each on 16 vCPUs (AMD EPYC, Intel Xeon).", "CCSD(T) in a triple-zeta basis, and MP2 in a quadruple-zeta one, in the DFT code (3 atoms): 3 s on 4 vCPUs (AMD EPYC).", "PBE0-D3(BJ) single points of the two unrelaxed fragments, in the DFT code (6 atoms): 19 s on 4 vCPUs (AMD EPYC)."]}